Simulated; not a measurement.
{"formula": "K4InCl5", "space_group": "C2/m", "property": "spin–orbit splittings at the band edges", "method": {"name": "r²SCAN with spin–orbit coupling", "program": "dft", "known_error": "In our tests on 11 semiconductors with no atom heavier than tellurium, r²SCAN's split-off energies were typically 5% under the measured ones (in Carrier and Wei, arXiv:cond-mat/0403409), while its gaps are usually too narrow, and its spin splittings have had only one test against measurement (Sakano et al., arXiv:1205.3005)."}, "notes": ["The bands, and so the gap, were made self-consistent with spin–orbit coupling, with no atom moved.", "The crystal has an inversion, which with time reversal keeps every level twofold, so no band's spins are split.", "Coordinates of k are in the reciprocal axes of the conventional cell.", "The remaining notes are on the crystal's structure and ground state.", "The gap of a halide in r²SCAN+rVV10 is typically 25 to 35% too narrow, by our tests."], "structure": {"cell": {"a": 14.71, "b": 4.41, "c": 10.861, "beta": 119.71}, "sites": [["K", "4i", 0.2025, 0, 0.7984], ["K", "4i", 0.4024, 0, 0.6025], ["In", "2a", 0, 0, 0], ["Cl", "2c", 0, 0, 0.5], ["Cl", "4i", 0.2013, 0, 0.3047], ["Cl", "4i", 0.396, 0, 0.1024]], "relaxed_in": "r²SCAN+rVV10", "starting_structure": "a calculated one from the Alexandria database"}, "values": {"r²SCAN_gap_without_the_coupling_eV": 3.95, "r²SCAN_gap_with_the_coupling_eV": 3.92, "valence_top_at": "near k = (0, 0.33, 0.5)", "conduction_bottom_at": "zone-boundary point k = (1, 0, −0.5)", "valence_spin_splitting_meV": 0, "valence_spin_splitting_coefficient_α_eV_Å": 0, "conduction_spin_splitting_meV": 0, "conduction_spin_splitting_coefficient_α_eV_Å": 0}, "ground_state": {"method": "r²SCAN+rVV10", "program": "dft", "energy_above_hull_meV_per_atom": 33, "magnetic_order": "none"}, "notes_on_the_results": {"notes": ["Without the coupling, neither edge is a threefold level that lies clear of the other bands, so no split-off energy is given."]}, "run_times": {"this_property": ["r²SCAN single point, 2 runs (10 atoms): 6 s (30 k-points) and 21 s (144 k-points) on 4 vCPUs.", "r²SCAN single point with band energies (10 atoms, 30 k-points, bands at 87 k-points): 10 s on 16 vCPUs (AMD EPYC).", "r²SCAN single point with band energies, 2 runs (10 atoms, 30 k-points): 16 s (bands at 54 k-points) and 18 s (bands at 26 k-points) on 4 vCPUs (Intel Xeon).", "r²SCAN+SOC single point with band energies (10 atoms, 30 k-points, with a search for the band edges over many further k-points): 13 s on 16 vCPUs (Intel Xeon).", "Together these used 10 vCPU-minutes."]}}